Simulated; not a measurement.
{"formula": "Rb2KTlF6", "space_group": "C2/m", "property": "electric field gradients and quadrupole couplings", "method": {"name": "r²SCAN", "program": "dft", "known_error": "In our tests on 74 crystals, 83 quadrupole couplings of various elements lay typically 10% from the measured ones, and within 25% four times in five, though small ones can be far off."}, "notes": ["The gradients are for atoms at rest. Vzz is the tensor's principal value of largest size. A coupling is the size of eQVzz/h, for the isotope's tabulated quadrupole moment Q (Stone, IAEA, INDC(NDS)-0833, 2021). A site's number counts its element's sites in the structure's order.", "Spin–orbit coupling is left out, which can move the gradients at and beside Tl. In our tests it moved some heavy elements' by next to nothing, and Bi's in Bi₂Se₃ by over half.", "We haven't compared a gradient at Tl with measurement, so the known error doesn't cover it.", "The remaining notes are on the crystal's structure and ground state.", "The gap of a halide in r²SCAN is typically 25 to 35% too narrow, by our tests."], "caution": "Some of these results are doubtful; see the notes after them.", "structure": {"cell": {"a": 11.136, "b": 6.433, "c": 6.626, "beta": 124.48}, "sites": [["Rb", "4i", 0.2454, 0, 0.7342], ["K", "2a", 0, 0, 0], ["Tl", "2d", 0, 0.5, 0.5], ["F", "4i", 0.2751, 0, 0.1834], ["F", "8j", 0.054, 0.2641, 0.3294]], "relaxed_in": "r²SCAN", "starting_structure": "a calculated one from the Alexandria database"}, "values": {"sites": {"Rb": {"Vzz_1e21_V_per_m2": -2.86, "asymmetry": 0.6, "isotope": "87Rb", "quadrupole_coupling_size_MHz": 9.22, "highest_NQR_line_MHz": 4.88}, "K": {"Vzz_1e21_V_per_m2": -1.13, "asymmetry": 0.4, "Vzz_axis": "at 45° to its shortest bond (to F)", "isotope": "39K", "quadrupole_coupling_size_MHz": 1.64, "highest_NQR_line_MHz": 0.844}, "Tl": {"Vzz_1e21_V_per_m2": 1.46, "asymmetry": 0.98}, "F1": {"Vzz_1e21_V_per_m2": 8.93, "asymmetry": 0.1}, "F2": {"Vzz_1e21_V_per_m2": 8.64, "asymmetry": 0.05}}}, "ground_state": {"method": "r²SCAN", "program": "dft", "energy_above_hull_meV_per_atom": 0, "magnetic_order": "none"}, "notes_on_the_results": {"notes": ["Where the asymmetry is near 1, Vzz's sign and axis say little."]}, "run_times": {"this_property": ["r²SCAN single point with electric field gradients (10 atoms, 192 k-points): 22 s on 4 vCPUs (Intel Xeon)."]}}